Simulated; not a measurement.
{"fragment": "HCO", "formula": "CHO", "covered_by": "PhEt*, 3 in the cell, or 1.7 a nm²", "abbreviations": {"PhEt": "ethylbenzene, C8H10"}, "face": "Mo(110)", "about": "Part of a network of reactions for the thermal atomic layer deposition of Mo on itself. The slab was cut from the crystal at rev-vdW-DF2's lattice (a = 3.149 Å), and is 6.7 Å thick, with its lowest 50% of atoms held. In rev-vdW-DF2's tests of this slab with Cl, CO and an adatom, a finer k-mesh than the energies' moved an energy of adsorption by up to 0.03 eV (1.5%), a wider cell (where the site was the same) by 0.02 eV (0.8%), and more held layers by 0.02 eV (0.9%), where the percentages are of those energies' mean size. ", "method": "Plane-wave PAW DFT in our DFT code. rev-vdW-DF2 made the structures and vibrations, from starts that learned potentials proposed, and r²SCAN+rVV10, optB88-vdW and RPBE are single points on those structures. optB88-vdW is close kin to rev-vdW-DF2, so their agreement shows little. RPBE has no dispersion, so it binds large fragments too weakly, to the slab and to each other. A star marks what is adsorbed. Energies are electronic, with no zero-point energy unless they say so. PET-MAD ran with D3 dispersion. The slab is Mo100, with its lowest 50 atoms held, in a cell of 1.75 nm² by 25 Å, with a dipole correction. Its k-mesh is 2×2 shifted for structures and 3×3 for energies, which are extrapolated from a Gaussian smearing of 0.2 eV. Each energy had a search for lower electronic states. rev-vdW-DF2's also tested for a magnet, and the other methods have spin only where it found one. In a bond or a structure the slab's atoms are marked (s) and the layer's (l), and z is from the slab's highest atom under the layer alone. Atoms count as bonded within 1.22 times the sum of their covalent radii plus 0.1 Å, and hollows of different stacking aren't told apart. Wavenumbers are with the slab held still, so by the reduced mass the stretch of a bond to one of its atoms is too low, by up to about half where that atom is much the lighter. The layer is held still too, so the stretch of a heavy atom's bond to one of its light atoms can be several times too low. The layer's copies are spectators, and whatever the equation names is added to them. Every structure has that same count, which stay whole on the slab but are arranged anew, and its energy is taken against the layer alone, as its own search arranged it, which needn't be the lowest way. What is added can squeeze the spectators into the rest of a small cell, which can cost more than on a wide face at this coverage. Only a metal atom that is added, bare or in a complex, may bond to spectators, and not if one of its ligands is their like. Any other bond to one counts as another species, and so as another step. Whether such a layer would form, or last at a process's temperature, isn't tested here.", "the_layer_alone_in_rev-vdW-DF2": {"copies_by_their_bonds": {"C to 1 Mo (×3); C to 2 Mo (×2); C to 3 Mo": 3}}, "known_errors": ["Against 9 binding energies of H, O and small molecules on Ru, Rh and Ir, derived from measurements, the mean absolute error was 0.33 eV (29% of the mean size) in rev-vdW-DF2, 0.49 (43%) in r²SCAN+rVV10, 0.33 (29%) in optB88-vdW and 0.29 (25%) in RPBE. In rev-vdW-DF2, all of them were too strong. RPBE's error is mostly that of NH₃ and two alkanes, which it binds too weakly or not at all. In rev-vdW-DF2, 7 differences between them of over 0.2 eV (0.61 on average) were 25% off, and 100% had the right sign. So rev-vdW-DF2 missed our pass mark (0.2 eV and 25%, with differences under 50% off and 85% right in sign). Trends between faces are barely tested. No measured case had a halogen, a precursor or a large ligand, or was on Mo or a compound.", "That check is of clean faces. Among spectators only two values were checked, water's binding among O on Ru and CO's barrier to burning among O on Rh (with 0.44 of a layer, against the measured 0.5), and the mean absolute error was 0.18 eV (20% of the mean size) in rev-vdW-DF2, 0.33 (37%) in r²SCAN+rVV10, 0.18 (21%) in optB88-vdW and 0.27 (30%) in RPBE. These are too few for a pass.", "A lower arrangement may exist. A fragment that is no step's reactant has seldom had such a start.", "Of 161 random states and tops on covered faces, a search twice as long from another seed found one lower by over 0.1 eV for 29 (18%), by 1.12 eV at most, and only a higher one for 25. It found one for 1 of the 2 that had none.", "In 14 random cases with no spin in the narrower cells, VASP's r²SCAN+rVV10 gave the saddles' heights over their two ends within 0.008 eV of this program's on average (1.0% of their mean size), and 0.04 eV at worst."], "search": "The learned potential PET-MAD relaxed 73 starts, and then 32 changes to the lowest. Some were set aside, as it broke up (8 starts); it bonded to a spectator (1 start). Another learned potential relaxed the lowest again. DFT relaxed 4 of the proposed structures.", "reaction": "CH4(g) + H2O(g) → HCO* + 2.5 H2(g)", "its_energy_eV": {"covered": {"rev-vdW-DF2": 0.18, "r²SCAN+rVV10": 0.21, "optB88-vdW": 0.13, "RPBE": 1.04, "range": "0.91 eV, 233% of their mean size (0.08 eV without RPBE)", "signs": "agree"}, "clean": {"rev-vdW-DF2": 0.19, "r²SCAN+rVV10": 0.25, "optB88-vdW": 0.16, "RPBE": 0.96}}, "rise_from_the_clean_face_eV": {"rev-vdW-DF2": -0.01, "r²SCAN+rVV10": -0.03, "optB88-vdW": -0.03, "RPBE": 0.08, "range": "0.11 eV, of values near zero (0.02 eV without RPBE)", "signs": "too near zero to tell"}, "in_rev-vdW-DF2": {"bonded": "C to 3 Mo; O to 2 Mo", "bonded_on_the_clean_face": "C to 3 Mo; O to 2 Mo", "bonds_to_the_slab_Å": {"C1–Mo(s)": [2.14, 2.35, 2.35], "O3–Mo(s)": [2.08, 2.19]}, "own_bonds_Å": {"C1–H2": 1.1, "C1–O3": 1.43}, "bader_charge_e": -1.24, "bader_charges_e": {"C1": -0.22, "H2": 0.03, "O3": -1.04}, "work_function_eV": {"the_layer_alone": 3.58, "with_it": 3.59}, "wavenumbers_cm-1": "189 278 322 406 474 645 853 1156 2906", "to_the_nearest_spectators_Å": ["O3–H(l) 2.35", "C1–H(l) 3.07", "H2–H(l) 3.11"], "structure_Å": "C1 0.00 0.00 1.38; H2 0.44 -0.30 2.35; O3 -1.42 0.10 1.51; Mo(s) -1.35 -1.27 -0.05; Mo(s) 1.31 -1.22 -0.14; Mo(s) 0.51 1.40 -0.16; Mo(s) -2.31 1.33 -0.07; H(l) -3.39 0.85 2.56; H(l) 0.95 2.56 2.78; H(l) 1.97 -2.99 2.59"}, "notes": ["Some of the clean face's values are from a cell of another width."], "run_times": ["a search for a fragment's layers with the learned potential PET-MAD (226 atoms): 3,383 s on 16 vCPUs (AMD EPYC).", "anneals by molecular dynamics, and relaxations with a learned potential, and not DFT (154 atoms): 136 s on one shared H100.", "relaxations with a learned potential, and not DFT, 2 runs (154 to 157 atoms): 2 s each on one shared H100.", "rev-vdW-DF2 relaxation of a slab in our DFT code, 9 runs (154 to 157 atoms): 256 to 1,955 s each on 16 vCPUs (AMD EPYC, Intel Xeon).", "a run of our DFT code that needed more memory, 2 runs (154 to 157 atoms): 186 to 436 s each on 16 vCPUs (AMD EPYC).", "rev-vdW-DF2 single point on a slab in our DFT code, with a search for lower electronic states, 2 runs (154 to 157 atoms): 259 to 498 s each on 32 vCPUs (AMD EPYC, Intel Xeon).", "a search for a fragment's poses with the learned potential PET-MAD (103 atoms): 127 s on 16 vCPUs (Intel Xeon).", "a search for a fragment's poses among spectators with the learned potential PET-MAD (157 atoms): 1,095 s on 16 vCPUs (AMD EPYC).", "rev-vdW-DF2 single point on a slab in our DFT code, with a search for lower electronic states, 2 runs (154 atoms): 61 to 548 s each on 16 vCPUs (AMD EPYC).", "r²SCAN+rVV10 single point on a slab in our DFT code, with a search for lower electronic states, 2 runs (154 to 157 atoms): 332 to 820 s each on 16 vCPUs (AMD EPYC, Intel Xeon).", "optB88-vdW single point on a slab in our DFT code, with a search for lower electronic states, 2 runs (154 to 157 atoms): 117 to 150 s each on 16 vCPUs (AMD EPYC).", "RPBE single point on a slab in our DFT code, with a search for lower electronic states, 2 runs (154 to 157 atoms): 88 to 203 s each on 16 vCPUs (AMD EPYC, Intel Xeon).", "rev-vdW-DF2 force constants of an adsorbate by finite differences in our DFT code (157 atoms): 759 s on 16 vCPUs (AMD EPYC)."]}